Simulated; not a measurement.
{"formula": "GaTh5Se4", "space_group": "I4/m", "property": "Bader charges", "method": {"name": "r²SCAN+rVV10, with Bader's analysis of the density", "program": "our DFT code", "known_error": "In our tests on over 100 crystals, our DFT code's and VASP's mean charges of an element differed by 0.01 e in the median, and by about 0.3 e at most, in perchlorates, where our DFT code's match a calculation with all the electrons."}, "notes": ["Sites are numbered by element in the order of the structure's list, and are given only where an element's atoms differ by 0.05 e or more.", "A Bader charge is not an oxidation state: in a salt it's usually smaller, and in an alloy it also counts how the atoms share the space.", "Our own script averages the atoms' charges, and gives any maximum of the density on a bond between two like atoms of a non-metal or metalloid to those atoms.", "Electrons between the atoms, as in an electride, count as an atom's unless the density has a maximum there.", "The values leave out spin–orbit coupling."], "values": {"mean_charges_e": {"Ga": -1.94, "Th": 1.66, "Se": -1.59}, "charges_of_unlike_sites_e": {"Th1": 1.61, "Th2": 1.68}, "mean_basin_volumes_Å3": {"Ga": 29.4, "Th": 24.6, "Se": 28.3}}, "structure": {"cell": {"a": 9.452, "c": 5.95}, "sites": [["Ga", "2a", 0, 0, 0], ["Th", "2b", 0, 0, 0.5], ["Th", "8h", 0.1021, 0.2947, 0], ["Se", "8h", 0.1973, 0.599, 0]], "relaxed_in": "r²SCAN+rVV10", "starting_structure": "a calculated one from the Alexandria database"}, "ground_state": {"method": "r²SCAN+rVV10", "program": "our DFT code", "energy_above_hull_meV_per_atom": 5, "magnetic_order": "none"}, "run_times": {"this_property": ["Our DFT code, r²SCAN+rVV10 single point with Bader charges (10 atoms, 320 k-points): 22 s on 16 vCPUs (Intel Xeon)."]}}